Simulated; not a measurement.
{"formula": "Co13Pt3", "space_group": "P-6m2", "property": "magnetic moments under pressure", "method": {"name": "r²SCAN, from cells of slightly less and more volume with the shape and atoms relaxed, at 0 K", "program": "dft", "known_error": "In our tests of r²SCAN on three strongly magnetic metals, the net moment's fall with pressure was within 12% of the measured one in two of them, but three times too small in YFe₂, and in 29 crystals whose d ln m/d ln V was 1 or more, another meta-GGA found no magnetic order in half, and typically differed by a factor of two in the rest."}, "notes": ["The values leave out spin–orbit coupling.", "The remaining notes are on the crystal's structure and ground state.", "r²SCAN puts the magnetic metals Cr, Fe and Co too low in energy beside many of their compounds, so one that has been made can seem unstable, most of all where that element is among its competing phases.", "r²SCAN can give a metal moments that are too large, or that the real one lacks, and can choose the wrong order."], "caution": "Some of these results are doubtful; see the notes after them.", "values": {"log_moment_slope_with_log_volume": 0.5, "hydrostatic_bulk_modulus_GPa": 220}, "structure": {"cell": {"a": 5.125, "c": 8.257}, "sites": [["Co", "1a", 0, 0, 0], ["Co", "3j", 0.4937, 0.5063, 0], ["Co", "3k", 0.8425, 0.1575, 0.5], ["Co", "6n", 0.163, 0.837, 0.2454], ["Pt", "1d", "1/3", "2/3", 0.5], ["Pt", "2i", "2/3", "1/3", 0.2503]], "relaxed_in": "r²SCAN", "starting_structure": "a calculated one from the Alexandria database"}, "ground_state": {"method": "r²SCAN", "program": "dft", "energy_above_hull_meV_per_atom": 40, "magnetic_order": "ferromagnetic"}, "notes_on_the_results": {"notes": ["With 2% less and more volume (steps of 0.02 in ln V), and the shape and atoms relaxed, in the same magnetic order, the pressure changes by +4.64 and −4.15 GPa, which is a bulk modulus of 220 GPa. Each 1% of volume changes a by 0.33% and c by 0.33%.", "The integral of the spin density's size, which is 1.85 μB per atom, changes by −0.97% when squeezed and by +1.02% when stretched, so d ln m/d ln V is 0.50. The net moment changes by −0.231 and +0.267 μB per formula unit.", "Its elastic constants didn't settle whether the structure is mechanically stable, and these results are for it with its symmetry kept."]}, "run_times": {"this_property": ["r²SCAN relaxation in a fixed cell, 5 runs (16 atoms, 600 k-points, spin-polarised): from 41 s (1 step) to 81 s (4 steps) on 16 vCPUs (AMD EPYC), summing to 5.3 min."]}}